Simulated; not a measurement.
{"series": "S in place of Ge at the dislocations of Ge", "what_changes": "the dislocation", "about": "These values are gathered from the members' own records, and the series may have further members that aren't given here. A pair of members is compared in the methods that have both. The methods disagree on it if two put it in opposite orders, each by more than any stated margin, and it's otherwise too close to tell if one is within that margin. Signs are counted likewise. A percentage is null where the mean size is within the margin. Agreement between methods doesn't show that they're right.", "quantities": [{"quantity": "the binding energy at the best place found, with the Fermi level at mid-gap unless a note says otherwise, in eV (positive for attraction)", "methods_and_checks": ["Plane-wave PAW DFT, on periodic arrays of dislocations 1 to 4 nm apart. r²SCAN relaxed the structures, and the other methods are single points. This kind of calculation missed its small check against measurements. In Si, r²SCAN binds neutral O 44% and neutral B 90% more strongly than measured, and neutral Au 53% more weakly, though measurements average over sites. A weaker check of sites, mostly against images of nitride alloys, passed with 9 of 10: in eight cases in GaN, AlN and diamond (four from one experiment) r²SCAN puts the solute on the observed side of the core, as its size alone would, and in GaN it picks the dislocation that gathers more Al, but not the one that gathers more Mg. Binding energies in other hosts, and the charge levels, are unchecked."], "members": [{"member": "30° Shockley partial", "note": "Its charge is 0 at the core and +1 in the perfect crystal. Its record lists doubts.", "r²SCAN": 1.16, "HSE06": 1.23, "dielectric-dependent r²SCAN hybrid": 1.2}, {"member": "90° Shockley partial (double period)", "note": "Its charge is 0 at the core and +1 in the perfect crystal. Its record lists doubts.", "r²SCAN": 1.42, "HSE06": 1.49, "dielectric-dependent r²SCAN hybrid": 1.45}, {"member": "90° Shockley partial (single period)", "note": "Its charge is 0 at the core and +1 in the perfect crystal. Its record lists doubts.", "r²SCAN": 1.7, "HSE06": 1.75, "dielectric-dependent r²SCAN hybrid": 1.73}, {"member": "Lomer edge dislocation", "note": "Its charge is +2 at the core and +2 in the perfect crystal. Its Fermi level is 12% of the way up the gap. In r²SCAN the clean cell would itself take up charge at that Fermi level, so the neutral line isn't the true reference there. Its record lists other doubts.", "r²SCAN": 1.01, "HSE06": 1.08, "dielectric-dependent r²SCAN hybrid": 1.03}, {"member": "perfect screw dislocation (glide set)", "note": "Its charge is 0 at the core and +1 in the perfect crystal. Its Fermi level is 48% of the way up the gap. In r²SCAN the clean cell would itself take up charge at that Fermi level, so the neutral line isn't the true reference there. Its record lists other doubts.", "r²SCAN": 1.55, "HSE06": 1.6, "dielectric-dependent r²SCAN hybrid": 1.57}], "agreement": {"margin": 0.03, "all methods": {"on_each_member's_sign": {"agree": 5, "disagree": 0}, "on_each_pair's_order": {"agree": 10, "disagree": 0}}, "HSE06 against r²SCAN": {"on_each_member's_sign": {"agree": 5, "disagree": 0}, "on_each_pair's_order": {"agree": 10, "disagree": 0}, "mean_difference": 0.062, "mean_absolute_difference_as_percent_of_the_mean_size": 4.5, "mean_absolute_difference_in_changes_between_members_as_percent_of_their_mean_size": 3.4}, "dielectric-dependent r²SCAN hybrid against r²SCAN": {"on_each_member's_sign": {"agree": 5, "disagree": 0}, "on_each_pair's_order": {"agree": 10, "disagree": 0}, "mean_difference": 0.028, "mean_absolute_difference_as_percent_of_the_mean_size": 2.0, "mean_absolute_difference_in_changes_between_members_as_percent_of_their_mean_size": 2.8}}}]}